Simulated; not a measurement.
{"formula": "SrZnOTe", "space_group": "P6_3mc", "property": "band gap", "method": {"name": "HSE06, without phonons or spin–orbit coupling, but for the values that name the coupling", "program": "dft", "known_error": "In our tests on 150 semiconductors to which it gave 1 to 4 eV, HSE06 missed the measured gap by 0.3 eV on average, and was up to about 1 eV too narrow in ionic ones."}, "notes": ["The change that spin–orbit coupling makes to the gap is from HSE06 made self-consistent with it.", "In our tests on 16 gaps under 4 eV, HSE06 with the coupling was 0.2 eV narrower than measured on average, and it can be 1 eV narrower in an ionic crystal."], "values": {"band_gap_eV": 2.89, "gap_type": "direct", "valence_top_at": "Γ", "conduction_bottom_at": "Γ", "least_direct_gap_eV": 2.89, "band_gap_with_spin_orbit_eV": 2.6, "least_direct_gap_with_spin_orbit_eV": 2.6}, "structure": {"cell": {"a": 4.185, "c": 12.374}, "sites": [["Sr", "2b", "1/3", "2/3", 0], ["Zn", "2a", 0, 0, 0.1993], ["O", "2a", 0, 0, 0.0463], ["Te", "2b", "1/3", "2/3", 0.2878]], "relaxed_in": "r²SCAN", "starting_structure": "a calculated one, made by putting other elements into a structure from the Materials Project or the Crystallography Open Database and relaxing it with the learned potential PET-OMat"}, "ground_state": {"method": "r²SCAN", "program": "dft", "energy_above_hull_meV_per_atom": 12, "band_gap_eV": 2.48, "band_gap_with_spin_orbit_eV": 2.22, "magnetic_order": "none"}, "run_times": {"this_property": ["HSE06 single point, 2 runs (8 atoms): 8 s (32 k-points) and 13 s (72 k-points) on 16 vCPUs (AMD EPYC).", "HSE06+SOC single point (8 atoms, 32 k-points): 38 s on 16 vCPUs (AMD EPYC).", "Together these used 16 vCPU-minutes."]}}